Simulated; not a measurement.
{"formula": "SnF2", "space_group": "C2/c", "property": "elastic stiffness", "method": {"name": "r²SCAN, from the stresses under strains of about 1% with the atoms relaxed, at 0 K", "program": "dft", "known_error": "In our tests of r²SCAN on semiconductors and insulators without moments, the bulk modulus was typically 6% from the measured one (167 crystals), and the shear modulus 4%, mostly too high (57)."}, "notes": ["The constants are the independent ones, in Voigt's notation, with x along a and y in the plane of a and b.", "The first three moduli are a polycrystal's, as Hill's means of Reuss's and Voigt's bounds, and they give the sound speeds and the Debye temperature. The hydrostatic bulk modulus is a single crystal's, in the limit of zero pressure. The minimum conductivity is Cahill's estimate of what vibrations alone would carry in the same solid fully disordered, at high temperature, and isn't the crystal's.", "An elastically stable crystal can still have unstable vibrations.", "The values leave out spin–orbit coupling.", "The remaining notes are on the crystal's structure and ground state.", "The gap of a halide in r²SCAN is typically 25 to 35% too narrow, by our tests."], "caution": "Some of these results are doubtful; see the notes after them.", "values": {"bulk_modulus_GPa": 17.9, "shear_modulus_GPa": 13.1, "young_modulus_GPa": 31.6, "poisson_ratio": 0.21, "elastically_stable": true, "elastic_constants_GPa": {"C11": 28.3, "C12": 12.7, "C13": 15.7, "C22": 21.0, "C23": 11.0, "C33": 43.0, "C44": 18.8, "C55": 23.1, "C66": 16.5, "C15": 3.2, "C25": 5.2, "C35": -5.0, "C46": 6.0}, "density_g_per_cm3": 4.93, "hydrostatic_bulk_modulus_GPa": 16.8, "bulk_modulus_bounds_GPa": [16.8, 19.0], "shear_modulus_bounds_GPa": [11.0, 15.2], "universal_anisotropy_index": 2.1, "bulk_over_shear_modulus": 1.37, "young_moduli_along_x_y_z_GPa": [18.2, 13.9, 30.5], "linear_compressibilities_along_x_y_z_per_TPa": [16.1, 36.4, 7.03], "longitudinal_sound_speed_km_per_s": 2.68, "transverse_sound_speed_km_per_s": 1.63, "mean_sound_speed_km_per_s": 1.8, "debye_temperature_K": 206, "minimum_lattice_thermal_conductivity_W_per_m_K": 0.49}, "measured": ["Measured: Debye temperature 198.4 K (monoclinic, single crystal, 293 K, from elastic constants, from Hill average velocities).", "Measured: Poisson's ratio 0.216 (monoclinic, single crystal, 293 K, Hill average of single-crystal constants, ultrasonic pulse).", "Measured: bulk modulus 17.19 GPa (monoclinic, single crystal, 293 K, adiabatic, Hill average of single-crystal constants, ultrasonic pulse).", "Measured: density 4.85 g/cm³ (monoclinic).", "Measured: density 4.87 g/cm³ (monoclinic, 293 K).", "Measured: density 4.78 g/cm³ (monoclinic, 292 K).", "Measured: shear modulus 12.06 GPa (monoclinic, single crystal, 293 K, Hill average of single-crystal constants, ultrasonic pulse)."], "structure": {"cell": {"a": 13.313, "b": 4.889, "c": 13.771, "beta": 109.55}, "sites": [["Sn", "8f", 0.1178, 0.0292, 0.1859], ["Sn", "8f", 0.1273, 0.489, 0.9415], ["F", "8f", 0.0278, 0.3172, 0.5814], ["F", "8f", 0.1144, 0.2147, 0.8196], ["F", "8f", 0.1784, 0.1588, 0.0424], ["F", "8f", 0.2376, 0.2447, 0.6932]], "relaxed_in": "r²SCAN", "starting_structure": "a measured one from the Crystallography Open Database"}, "ground_state": {"method": "r²SCAN", "program": "dft", "energy_above_hull_meV_per_atom": 0, "magnetic_order": "none"}, "notes_on_the_results": {"notes": ["The crystal is so anisotropic that its polycrystal's shear modulus, and what follows from that, is only a rough guide."]}, "run_times": {"this_property": ["r²SCAN relaxation in a fixed cell for the elastic constants, 9 runs (24 atoms, 48 k-points): from 16 s (1 step) to 49 s (7 steps) on 16 vCPUs, summing to 4.1 min."]}}